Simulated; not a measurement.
{"fragment": "AlH", "formula": "AlH", "face": "γ-TiAl(110)", "about": "Part of a network of reactions for the thermal atomic layer deposition of TiAl on itself. The slab was cut from the crystal at rev-vdW-DF2's lattice (a = 2.808, c = 4.064 Å), and is 8.4 Å thick, with its lowest 57% of atoms held and Al outermost. Its indices are those of the usual four-atom cell, whose a is √2 times that one. In rev-vdW-DF2 it had the lowest surface energy, by only 1 to 3%, of 8 endings of 5 low-index faces that aren't polar, each in its smallest cell, at chemical potentials midway between those of the film's equilibria with its two neighbouring solids. In rev-vdW-DF2's tests of this slab with Cl, CO and an adatom, a finer k-mesh than the energies' moved an energy of adsorption by up to 0.02 eV (1.3%), a wider cell (where the site was the same) by 0.02 eV (1.4%), and more held layers by 0.09 eV (6.0%), where the percentages are of those energies' mean size. The film is taken to be this form of the crystal, though it may grow in another, or be amorphous. The clean slab has no moment in rev-vdW-DF2, but r²SCAN+rVV10 has a magnetic state that is 5 meV an atom lower, which isn't used.", "method": "Plane-wave PAW DFT. rev-vdW-DF2 made the structures and vibrations, from starts that learned potentials proposed, and r²SCAN+rVV10, optB88-vdW and RPBE are single points on those structures. optB88-vdW is close kin to rev-vdW-DF2, so their agreement shows little, and RPBE has no dispersion, so it binds large fragments too weakly. A star marks what is adsorbed. Each fragment is alone in its cell on a clean face, where a film that grows is crowded and rough. Energies are electronic, with no zero-point energy unless they say so. The slab is Al48Ti36, with its lowest 48 atoms held, in a cell of 1.37 nm² by 25 Å, with a dipole correction. Its k-mesh is 2×2 shifted for structures and 3×3 for energies, which are extrapolated from a Gaussian smearing of 0.2 eV. Each energy had a search for lower electronic states. rev-vdW-DF2's also tested for a magnet, and the other methods have spin only where it found one. Free molecules and solids were relaxed in rev-vdW-DF2 too, in cells and meshes of their own, and each method has one cutoff for them and the slab. Atoms count as bonded within 1.22 times the sum of their covalent radii plus 0.1 Å, and hollows of different stacking aren't told apart. Wavenumbers are with the slab held still, so by the reduced mass the stretch of a bond to one of its atoms is too low, by up to about half where that atom is much the lighter.", "search": "The learned potential PET-MAD relaxed 32 starts, which were made by docking it at random sites. It then tried 16 changes to the lowest. Another learned potential relaxed 48 more starts. DFT relaxed 1 of the proposed structures.", "known_errors": ["Against 9 binding energies of H, O and small molecules on Ru, Rh and Ir, derived from measurements, the mean absolute error was 0.33 eV (29% of the mean size) in rev-vdW-DF2, 0.49 (43%) in r²SCAN+rVV10, 0.33 (29%) in optB88-vdW and 0.29 (25%) in RPBE. In rev-vdW-DF2, all of them were too strong. RPBE's error is mostly that of NH₃ and two alkanes, which it binds too weakly or not at all. In rev-vdW-DF2, 7 differences between them of over 0.2 eV (0.61 on average) were 25% off, and 100% had the right sign. So rev-vdW-DF2 missed our pass mark (0.2 eV and 25%, with differences under 50% off and 85% right in sign). Trends between faces are barely tested. No measured case had a halogen, a precursor or a large ligand, or was on Mo or a compound.", "In all 26 whole reactions that were checked against tabulated enthalpies (of metal halides, carbonyls and RuO₄), all four methods put the way from the gaseous precursor to the film too far uphill, by a mean 1.6 to 1.9 eV a molecule (47% to 57% of the mean size). Their spread doesn't show this error, and how it's shared among the steps is unknown.", "A random 75 early fragments were searched again, about three times as hard and from another seed. In rev-vdW-DF2 that found a state over 0.1 eV lower (3% of a mean formation energy) in 6 of them, by at most 0.8 eV. The larger ones among them had had about 50 to 65 starts on PET-MAD, where later ones have 112."], "first_starts_that_became_something_else_on_PET-MAD": {"Al* + H*": 14}, "formation_energy_eV": {"reaction": "Al(solid) + 0.5 H2(g) → AlH*", "rev-vdW-DF2": -0.49, "r²SCAN+rVV10": -0.54, "optB88-vdW": -0.54, "RPBE": -0.36, "range": "0.18 eV, 37% of their mean size (0.05 eV without RPBE)", "signs": "agree"}, "in_rev-vdW-DF2": {"bonded": "Al to 4 Al and 1 Ti", "bonds_to_the_slab_Å": {"Al1–Ti(s)": [2.57], "Al1–Al(s)": [2.83, 2.83, 2.83, 2.83]}, "own_bonds_Å": {"Al1–H2": 1.59}, "bader_charge_e": -0.21, "bader_charges_e": {"Al1": 0.49, "H2": -0.69}, "work_function_eV": {"clean": 4.29, "with_it": 4.4}, "d_band_centre_of_the_bonded_atoms_when_clean_eV": 1.13, "largest_move_of_a_slab_atom_Å": 0.13, "wavenumbers_cm-1": "86 190 270 382 390 1844", "structure_Å": "Al1 0.00 0.00 1.18; H2 0.00 0.01 2.78; Ti(s) 0.00 0.01 -1.39; Al(s) 2.15 1.40 -0.01; Al(s) -2.16 1.40 -0.01; Al(s) 2.16 -1.38 -0.01; Al(s) -2.15 -1.39 -0.01"}, "run_times": ["a search for a fragment's poses with the learned potential PET-MAD (86 atoms): 247 s on 16 vCPUs (Intel Xeon).", "relaxations with a learned potential, and not DFT (86 atoms): 8 s on one shared H100.", "rev-vdW-DF2 relaxation of a slab, 2 runs (84 to 86 atoms): 24 to 81 s each on 16 vCPUs (AMD EPYC).", "rev-vdW-DF2 single point on a slab, with a search for lower electronic states, 3 runs (84 to 86 atoms): 22 to 275 s each on 16 vCPUs (AMD EPYC).", "r²SCAN+rVV10 single point on a slab, with a search for lower electronic states, 2 runs (84 to 86 atoms): 85 to 292 s each on 16 vCPUs (AMD EPYC, Intel Xeon).", "optB88-vdW single point on a slab, with a search for lower electronic states, 2 runs (84 to 86 atoms): 31 to 35 s each on 16 vCPUs (AMD EPYC).", "RPBE single point on a slab, with a search for lower electronic states, 2 runs (84 to 86 atoms): 26 to 28 s each on 16 vCPUs (AMD EPYC).", "rev-vdW-DF2 force constants of an adsorbate by finite differences in the DFT code (86 atoms): 175 s on 16 vCPUs (AMD EPYC)."]}